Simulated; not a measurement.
{"formula": "NbGe2", "space_group": "Fddd", "property": "orbital make-up of the electronic states", "method": {"name": "r²SCAN, with Löwdin's projections of the states", "program": "our DFT code", "known_error": "In our tests on 61 crystals, our DFT code and VASP agreed within 0.05 eV on a centre and 1 point on a share nine times in ten, but another choice of orbitals often changes a share by 10 to 60% of itself, and typically moves a centre by 0.1 eV, or by 0.3 for an early metal's d and 0.7 for a metal's p."}, "notes": ["Our DFT code projects the states on free atoms' orbitals, made orthogonal by Löwdin's method, and our own script averages over energy, so counts and shares are approximate.", "A shell's centre is the mean energy of the middle 80% of its filled states, over all its element's atoms, and its marks are the means around their 10% and 90% points. Its count includes its share of the bonds, so a formally empty shell has one too.", "Energies are from the Fermi level, and states are counted down to −17 eV. A shell may have gaps between its marks, so its centre is a mean and needn't be a level. Weight in a distant band can pull a mark far out, and the centre too.", "Densities of states are of both spins, and are converged to about 5%, except beside narrow peaks and in dips. Those at the Fermi level are averaged over about 0.1 eV, so beside a steep edge they take in its tail.", "The rest of the states lies in shells that aren't named, such as most elements' outer s, or in no orbital, as between the atoms. Most metals' empty p shells aren't projected on, so their neighbours' counts and shares take in part of that weight."], "values": {"filled_shells": {"Nb 4d": {"electrons_per_atom": 4.5, "centre_eV": -2.72, "lower_mark_eV": -7.3, "upper_mark_eV": -0.7}, "Ge 4s": {"electrons_per_atom": 1.3, "centre_eV": -9.06, "lower_mark_eV": -12.3, "upper_mark_eV": -4.0}, "Ge 4p": {"electrons_per_atom": 2.6, "centre_eV": -4.18, "lower_mark_eV": -9.7, "upper_mark_eV": -1.6}}, "states_at_the_fermi_level_per_eV_per_atom": 0.34, "mean_states_per_eV_per_atom_in_ranges_from_the_fermi_level": {"−1.5 to 0 eV": 0.32, "−0.3 to 0 eV": 0.36, "0 to 0.3 eV": 0.34, "0 to 1.5 eV": 0.39}, "shares_at_the_fermi_level_percent": {"Nb 4d": 71, "Ge 4p": 22, "Ge 4s": 5, "the rest": 3}, "states_at_the_fermi_level_per_eV_per_atom_of_its_element": {"Nb 4d": 0.71, "Ge 4s": 0.024, "Ge 4p": 0.11}}, "structure": {"origin_choice": 2, "cell": {"a": 4.989, "b": 8.879, "c": 8.841}, "sites": [["Nb", "8a", 0.125, 0.125, 0.125], ["Ge", "16f", 0.125, 0.4688, 0.125]], "relaxed_in": "r²SCAN", "starting_structure": "a calculated one from the Alexandria database"}, "ground_state": {"method": "r²SCAN", "program": "our DFT code", "energy_above_hull_meV_per_atom": 38, "magnetic_order": "none"}, "notes_on_the_results": {"notes": ["Within 1.5 eV of the Fermi level the density of states, per eV and atom and averaged over about 0.1 eV, is highest (0.54) at the upper end of that range. Within 1.5 eV of the Fermi level it is lowest (0.20) at −0.75 eV.", "The remaining notes are on the crystal's structure and ground state.", "The crystal lies 38 meV per atom above another structure of this formula, one from the Materials Project in space group P6_222."]}, "run_times": {"this_property": ["Our DFT code, r²SCAN single point with density of states (6 atoms, 9×9×9 k-mesh, 17×17×17 k-mesh for the density of states): 16 s on 16 vCPUs (AMD EPYC)."]}}